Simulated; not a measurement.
{"formula": "LiV4OF11", "space_group": "P1", "property": "electric field gradients and quadrupole couplings", "method": {"name": "r²SCAN+U (U = 1 eV on V)", "program": "dft", "known_error": "In our tests on 74 crystals, none a known magnet or with a U, 83 quadrupole couplings lay typically 10% from the measured ones, but small ones can be far off, and in four salts with nearly degenerate d orbitals Fe's Mössbauer splittings were mostly 1.6 to 3 times too large."}, "notes": ["The gradients are for atoms at rest. Vzz is the tensor's principal value of largest size. A coupling is the size of eQVzz/h, for the isotope's tabulated quadrupole moment Q (Stone, IAEA, INDC(NDS)-0833, 2021). A site's number counts its element's sites in the structure's order.", "The gradients are those of the magnetic state, whose order, uneven filling of the orbitals or slight distortion can give a site a gradient or an asymmetry that the structure's symmetry forbids. Where it makes a site's atoms differ, the largest is given. An NQR line leaves out the hyperfine field of that order, which would split it.", "The remaining notes are on the crystal's structure and ground state.", "In our tests on five chlorides and bromides, the gap in r²SCAN with a U was up to 1.5 eV too narrow. We have tested no fluoride, whose gap may be several eV too narrow.", "r²SCAN+U can choose the wrong magnetic order, or give one to a crystal that really has none."], "caution": "Some of these results are doubtful; see the notes after them.", "structure": {"cell": {"a": 5.054, "b": 5.394, "c": 7.434, "alpha": 94.99, "beta": 90.79, "gamma": 90.53}, "sites": [["Li", "1a", 0.0027, 0.0013, -0.004], ["V", "1a", 0.0028, 0.4181, 0.3134], ["V", "1a", 0.001, 0.4383, 0.8095], ["V", "1a", 0.4777, 0.8985, 0.8052], ["V", "1a", 0.5048, 0.9133, 0.3084], ["O", "1a", 0.1888, 0.7219, 0.8609], ["F", "1a", 0.1207, 0.401, 0.5532], ["F", "1a", 0.1858, 0.0911, 0.2331], ["F", "1a", 0.2796, 0.2101, 0.8813], ["F", "1a", 0.3126, 0.5997, 0.2493], ["F", "1a", 0.3841, 0.9215, 0.5509], ["F", "1a", 0.6377, 0.91, 0.0591], ["F", "1a", 0.6796, 0.5912, 0.7371], ["F", "1a", 0.6883, 0.2321, 0.3625], ["F", "1a", 0.8054, 0.1033, 0.7734], ["F", "1a", 0.8165, 0.7372, 0.3719], ["F", "1a", 0.8807, 0.4112, 0.0665]], "relaxed_in": "r²SCAN+U (U = 1 eV on V)", "starting_structure": "a calculated one from the Alexandria database"}, "values": {"sites": {"Li": {"Vzz_1e21_V_per_m2": 0.063, "asymmetry": 0.83, "isotope": "7Li", "quadrupole_coupling_size_MHz": 0.061, "highest_NQR_line_MHz": 0.034}, "V1": {"Vzz_1e21_V_per_m2": -7.6, "asymmetry": 0.34, "Vzz_axis": "towards a neighbouring F", "isotope": "51V", "quadrupole_coupling_size_MHz": 9.55, "highest_NQR_line_MHz": 2.02}, "V2": {"Vzz_1e21_V_per_m2": -4.48, "asymmetry": 0.96, "Vzz_axis": "at 86° to its shortest bond (to O)", "isotope": "51V", "quadrupole_coupling_size_MHz": 5.63, "highest_NQR_line_MHz": 1.09}, "V3": {"Vzz_1e21_V_per_m2": 8.11, "asymmetry": 0.48, "Vzz_axis": "towards a neighbouring F", "isotope": "51V", "quadrupole_coupling_size_MHz": 10.2, "highest_NQR_line_MHz": 2.13}, "V4": {"Vzz_1e21_V_per_m2": 7.4, "asymmetry": 0.76, "Vzz_axis": "at 50° to its shortest bond (to F)", "isotope": "51V", "quadrupole_coupling_size_MHz": 9.31, "highest_NQR_line_MHz": 1.87}, "O": {"Vzz_1e21_V_per_m2": 1.44, "asymmetry": 0.57, "isotope": "17O", "quadrupole_coupling_size_MHz": 0.893, "highest_NQR_line_MHz": 0.254}, "F1": {"Vzz_1e21_V_per_m2": 9.2, "asymmetry": 0.4}, "F2": {"Vzz_1e21_V_per_m2": 8.11, "asymmetry": 0.6}, "F3": {"Vzz_1e21_V_per_m2": 9.01, "asymmetry": 0.03}, "F4": {"Vzz_1e21_V_per_m2": 9.64, "asymmetry": 0.22}, "F5": {"Vzz_1e21_V_per_m2": 10.1, "asymmetry": 0.12}, "F6": {"Vzz_1e21_V_per_m2": 7.84, "asymmetry": 0.57}, "F7": {"Vzz_1e21_V_per_m2": 9.46, "asymmetry": 0.43}, "F8": {"Vzz_1e21_V_per_m2": 9.76, "asymmetry": 0.17}, "F9": {"Vzz_1e21_V_per_m2": 7.8, "asymmetry": 0.28}, "F10": {"Vzz_1e21_V_per_m2": 10.2, "asymmetry": 0.02}, "F11": {"Vzz_1e21_V_per_m2": 8.99, "asymmetry": 0.27}}}, "ground_state": {"method": "r²SCAN+U", "program": "dft", "energy_above_hull_meV_per_atom": 36, "magnetic_order": "ferromagnetic", "kind_of_order_is_decided_in_this_method": false}, "notes_on_the_results": {"notes": ["By Löwdin's projections, V1's d orbitals hold 3.07 electrons, and dxy + dx²−y² − (dxz + dyz)/2 − dz² is −0.70, with z along the axis of Vzz; V3's d orbitals hold 3.17 electrons, and dxy + dx²−y² − (dxz + dyz)/2 − dz² is +0.34, with z along the axis of Vzz; V4's d orbitals hold 3.05 electrons, and dxy + dx²−y² − (dxz + dyz)/2 − dz² is +0.49, with z along the axis of Vzz. These counts move charge from anions to cations, so they compare only between sites with like neighbours, and to about 0.03 electron. A positive imbalance makes Vzz more positive, but uneven p orbitals, which aren't counted, often outweigh it.", "Where the asymmetry is near 1, Vzz's sign and axis say little.", "The remaining notes are on the crystal's structure and ground state.", "The magnetic order is undecided, since the lowest states are too close to rank with confidence.", "The gap depends on the order: in r²SCAN+U and on the same k-points, another state, with opposed spins and no net moment, has a gap that is 0.07 eV wider.", "The electrons with a U may settle in several states, and this is the lowest that a search found in this cell."]}, "run_times": {"this_property": ["r²SCAN+U single point with electric field gradients (17 atoms, 192 k-points, spin-polarised): 2.0 min on 16 vCPUs (Intel Xeon).", "r²SCAN+U single point (17 atoms, 192 k-points, spin-polarised): 3.6 min on 16 vCPUs (Intel Xeon).", "Together these used 89 vCPU-minutes."]}}